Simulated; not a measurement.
{"material": "amorphous SiO₂/largely crystalline HfO₂ with an oxide layer of 75% Ta and 25% V", "family": "dipole layers between amorphous silica and largely crystalline hafnia", "design": {"dopant": "Ta", "codopant": "V", "share": 25}, "added_cations_1e14_per_cm2": {"Ta": 5.44, "V": 1.81}, "method": "Learned potentials made this structure. NEP89 quenched the two films, and PET-MAD relaxed them, and then, with every mass set to 25 u, melted the middle of the stack at 5000 K, held it at 3200 K for 4.5 ps, cooled it to 1400 K in 9 ps and then to 100 K, and relaxed it. r²SCAN at 500 eV (PAW, Γ point, dipole correction) then relaxed it for up to 12 steps, towards 0.12 eV/Å. Atoms tagged 0 stayed where the potentials put them, and those tagged 2 moved as one body. The undoped stacks' and crystalline oxides' values were calculated beforehand in the DFT code, with the same PAW files. A threshold shift is the vacuum step of a blank, which is the same stack with a layer of HfO₂, less this stack's.", "check_against_measurements": "This method missed its check: for six elements, differences between mean shifts were 0.32 V off, where 0.25 was allowed and predicting no change gives 0.44. That supports a large change's direction, and not its size. The other quantities are unchecked. No measured shift was compared for V.", "limits": "There is no silicon channel, gate metal or fixed charge, and the layer was put at the interface by hand. The potentials have no explicit long-range electrostatics. PET-MAD's energies favour large dipoles more than r²SCAN's do, so it probably exaggerates differences between layers. The slab's free faces can set its gap. The melt's height is fixed by an assumed volume for each oxide, which the added thickness mostly repeats.", "note": "This is one small glass. Its step scatters from glass to glass by 0.6 to 1.2 V, depending on the layer, so only the mean of many is a prediction. A state's shares are as the DFT code divides it among the atoms, and another division would give other shares.", "zero_of_the_shifts": "The blank only adds HfO₂ to HfO₂, which should shift nothing, yet its vacuum step lies 0.26 ± 0.05 V from that of the stack with no layer, for an unknown cause. So the zero of these shifts is unsure by about that much, and those from the blank were mostly more negative than the measured ones. This layer's mean shift is negative from the blank and positive from the stack with no layer, so the calculation doesn't show which way it moves a threshold.", "threshold_shift_of_all_cells_V": {"mean": -0.199, "standard_error": 0.051, "cells": 126, "mean_from_the_stack_with_no_layer": 0.058}, "r2SCAN": {"vacuum_step_hafnia_less_silica_eV": -1.417, "slab_gap_eV": 2.804, "highest_filled_state_shares": {"O": 0.96, "Si": 0.0, "Hf": 0.04, "Ta": 0.0, "V": 0.0}, "lowest_empty_state_shares": {"O": 0.27, "Si": 0.01, "Hf": 0.0, "Ta": 0.06, "V": 0.66}, "threshold_shift_V": -0.359, "largest_force_left_eV_per_angstrom": 0.08, "dopants": {"Ta": {"effective_coordination_number": 5.12, "oxygen_bond_angstrom": 1.937, "share_of_its_oxygens_on_Si": 0.24, "share_of_its_oxygens_on_Hf": 0.36}, "V": {"effective_coordination_number": 3.89, "oxygen_bond_angstrom": 1.701, "share_of_its_oxygens_on_Si": 0.25, "share_of_its_oxygens_on_Hf": 0.25}}, "Si_O_Si_bridges": 44, "oxygens_on_one_Si": 8, "O_O_bonds": 0}, "structure_from_the_learned_potentials": {"cell_angstrom": [10.5, 10.5, 30.0], "elements": "O O Si O Si Si Si O O O O Si O O O O O O O Si O Si O Si O Si Si O O Si O Si O O O O O Si O O Si O Si Si O O Si O O O O Si Si O O O Si O Si O O O O O O O O Si O Si Si O O O O O Hf O O Hf Hf Hf O O Hf O O O O O Hf O O Hf Hf Hf Hf O O O O O Hf O Hf O O O Hf O O O O O O O Hf Hf Hf Hf Hf O Hf Hf O O O O O O Hf O O Hf O O O Hf O O Hf O O O O Ta Ta O O O V O O O O O O O O Ta O O O Ta O O V O Ta Ta O O", "tags": "1010111001001001011010101001001001000011101110100000010011100111011000101121211111112112222112121211112112212112222211111121211111112111122111111111111111111111111111111111", "positions_angstrom": [[3.393, 1.185, 9.901], [4.858, 1.587, 7.526], [4.745, 6.535, 9.317], [4.294, 5.002, 6.604], [0.312, 3.656, 11.634], [2.725, 0.15, 11.029], [6.102, 4.007, 11.856], [9.667, 4.363, 6.009], [8.791, 8.791, 8.152], [1.144, 10.425, 10.698], [9.619, 6.216, 7.672], [8.195, 3.984, 6.63], [3.662, 5.434, 9.739], [8.882, 0.385, 5.058], [7.023, 5.058, 6.274], [8.228, 5.986, 10.066], [2.601, 3.229, 5.793], [2.978, 0.566, 12.604], [6.869, 3.878, 10.419], [2.325, 1.642, 5.894], [4.613, 9.574, 17.695], [7.65, 1.052, 5.903], [6.465, 2.601, 12.58], [9.894, 7.629, 8.409], [4.547, 8.462, 12.889], [5.708, 5.776, 6.861], [1.197, 8.036, 6.133], [8.934, 5.994, 14.495], [0.794, 8.129, 7.73], [0.125, 5.529, 6.578], [5.195, 7.332, 10.643], [8.999, 10.402, 8.158], [2.305, 1.253, 7.497], [4.474, 4.182, 11.799], [0.942, 1.291, 5.151], [7.701, 0.554, 7.455], [5.988, 5.991, 8.449], [3.509, 1.893, 8.404], [9.293, 10.478, 12.108], [8.195, 8.117, 11.576], [3.205, 5.037, 11.233], [0.524, 9.231, 5.28], [8.523, 9.214, 12.709], [3.934, 7.848, 11.539], [1.808, 4.218, 11.251], [8.339, 3.732, 8.226], [10.285, 5.722, 13.63], [3.242, 3.494, 8.413], [4.696, 9.592, 6.97], [5.389, 7.23, 6.2], [7.774, 2.646, 5.851], [4.857, 0.524, 6.268], [4.173, 8.086, 6.877], [10.063, 6.388, 12.17], [3.883, 7.493, 8.371], [3.593, 0.827, 5.285], [8.274, 4.377, 9.756], [4.661, 9.372, 15.194], [9.141, 6.95, 10.99], [1.544, 5.079, 7.238], [6.196, 0.616, 5.37], [9.666, 4.007, 10.526], [0.224, 2.052, 11.605], [10.228, 7.563, 9.969], [0.556, 6.672, 5.512], [9.314, 0.56, 9.62], [0.056, 4.179, 13.17], [10.387, 0.167, 5.638], [2.803, 8.039, 6.017], [2.924, 4.26, 7.008], [10.23, 0.647, 10.968], [10.269, 0.291, 7.248], [5.037, 2.673, 21.64], [8.484, 0.851, 22.15], [6.069, 4.406, 23.119], [2.828, 4.712, 16.047], [1.794, 6.152, 24.096], [5.002, 6.154, 21.682], [7.381, 4.341, 18.69], [1.433, 6.051, 20.402], [6.659, 6.297, 18.518], [3.606, 0.786, 18.185], [2.963, 0.961, 16.131], [8.479, 7.909, 22.11], [9.48, 0.904, 23.873], [7.622, 2.505, 20.468], [3.11, 1.031, 20.232], [6.068, 0.905, 23.126], [8.266, 2.653, 24.22], [3.124, 7.904, 24.057], [6.957, 6.158, 22.5], [6.636, 5.554, 16.518], [0.349, 4.52, 17.084], [1.795, 9.649, 24.099], [4.046, 7.901, 22.186], [6.958, 2.655, 22.501], [1.739, 2.722, 20.384], [8.264, 6.148, 24.216], [7.504, 6.152, 20.475], [3.034, 7.875, 20.344], [9.904, 6.104, 19.552], [10.007, 9.642, 19.532], [9.481, 4.404, 23.861], [1.878, 9.388, 14.578], [6.635, 2.42, 18.503], [3.12, 0.902, 24.047], [0.043, 2.646, 23.157], [0.939, 6.465, 14.524], [6.958, 9.656, 22.504], [8.442, 4.39, 22.114], [2.51, 6.16, 22.238], [8.263, 9.65, 24.226], [0.042, 6.151, 23.16], [0.042, 9.65, 23.169], [6.067, 7.906, 23.128], [0.755, 4.399, 24.933], [4.037, 4.421, 22.18], [4.073, 0.909, 22.189], [6.524, 9.555, 18.539], [8.905, 4.452, 20.14], [4.655, 4.484, 16.667], [1.831, 2.353, 18.288], [9.48, 7.904, 23.869], [9.085, 7.905, 20.117], [3.122, 4.406, 24.045], [7.932, 7.868, 18.394], [5.541, 0.837, 19.094], [2.517, 9.713, 22.203], [6.996, 2.088, 16.527], [2.297, 9.665, 18.552], [3.656, 7.864, 18.388], [5.005, 9.656, 21.681], [0.754, 0.904, 24.942], [9.067, 0.837, 20.188], [4.724, 2.875, 17.818], [1.98, 6.317, 18.481], [2.967, 7.432, 16.45], [1.794, 2.651, 24.094], [0.753, 7.898, 24.941], [7.565, 9.693, 20.45], [1.464, 9.651, 20.358], [2.958, 4.397, 20.394], [0.523, 1.055, 20.759], [2.578, 2.606, 22.254], [5.535, 3.932, 14.907], [8.401, 0.566, 16.331], [0.304, 8.601, 15.188], [0.562, 7.869, 20.881], [3.274, 9.12, 10.817], [9.495, 8.567, 13.833], [0.284, 2.929, 17.61], [4.67, 5.943, 18.078], [4.994, 1.257, 14.384], [8.028, 0.953, 14.53], [6.236, 7.15, 14.583], [0.434, 4.245, 20.806], [9.969, 1.987, 16.52], [3.043, 6.533, 11.932], [7.185, 9.69, 16.572], [7.198, 5.261, 14.664], [5.556, 7.907, 19.252], [6.706, 5.217, 12.765], [7.056, 9.515, 13.364], [1.654, 6.147, 16.57], [0.204, 7.494, 16.69], [8.033, 3.615, 14.634], [5.748, 8.627, 14.099], [8.074, 0.807, 18.365], [3.407, 0.18, 14.534], [6.602, 2.258, 14.435], [9.995, 10.005, 16.078], [9.784, 2.784, 19.054]]}, "structure_after_r2SCAN": {"cell_angstrom": [10.5, 10.5, 30.0], "elements": "O O Si O Si Si Si O O O O Si O O O O O O O Si O Si O Si O Si Si O O Si O Si O O O O O Si O O Si O Si Si O O Si O O O O Si Si O O O Si O Si O O O O O O O O Si O Si Si O O O O O Hf O O Hf Hf Hf O O Hf O O O O O Hf O O Hf Hf Hf Hf O O O O O Hf O Hf O O O Hf O O O O O O O Hf Hf Hf Hf Hf O Hf Hf O O O O O O Hf O O Hf O O O Hf O O Hf O O O O Ta Ta O O O V O O O O O O O O Ta O O O Ta O O V O Ta Ta O O", "tags": "1010111001001001011010101001001001000011101110100000010011100111011000101121211111112112222112121211112112212112222211111121211111112111122111111111111111111111111111111111", "positions_angstrom": [[3.382, 1.165, 9.899], [4.858, 1.587, 7.526], [4.734, 6.524, 9.313], [4.294, 5.002, 6.604], [0.281, 3.6, 11.618], [2.71, 0.117, 11.022], [6.039, 3.929, 11.846], [9.667, 4.363, 6.009], [8.791, 8.791, 8.152], [1.132, 10.378, 10.679], [9.619, 6.216, 7.672], [8.195, 3.984, 6.63], [3.639, 5.429, 9.719], [8.882, 0.385, 5.058], [7.023, 5.058, 6.274], [8.201, 5.941, 10.066], [2.601, 3.229, 5.793], [2.93, 0.51, 12.606], [6.839, 3.826, 10.423], [2.325, 1.642, 5.894], [4.501, 9.392, 17.701], [7.65, 1.052, 5.903], [6.375, 2.517, 12.575], [9.894, 7.629, 8.409], [4.513, 8.361, 12.925], [5.708, 5.776, 6.861], [1.197, 8.036, 6.133], [8.856, 5.888, 14.482], [0.794, 8.129, 7.73], [0.125, 5.529, 6.578], [5.176, 7.293, 10.655], [8.999, 10.402, 8.158], [2.305, 1.253, 7.497], [4.417, 4.12, 11.756], [0.942, 1.291, 5.151], [7.701, 0.554, 7.455], [5.988, 5.991, 8.449], [3.509, 1.893, 8.404], [9.28, 10.412, 12.106], [8.165, 8.075, 11.555], [3.161, 5.003, 11.199], [0.524, 9.231, 5.28], [8.474, 9.164, 12.7], [3.91, 7.803, 11.545], [1.763, 4.184, 11.218], [8.339, 3.732, 8.226], [10.211, 5.64, 13.614], [3.242, 3.494, 8.413], [4.696, 9.592, 6.97], [5.389, 7.23, 6.2], [7.774, 2.646, 5.851], [4.857, 0.524, 6.268], [4.173, 8.086, 6.877], [10.01, 6.332, 12.168], [3.883, 7.493, 8.371], [3.593, 0.827, 5.285], [8.242, 4.337, 9.762], [4.574, 9.26, 15.214], [9.114, 6.912, 10.978], [1.544, 5.079, 7.238], [6.196, 0.616, 5.37], [9.628, 3.952, 10.525], [0.202, 1.999, 11.598], [10.21, 7.53, 9.971], [0.556, 6.672, 5.512], [9.298, 0.543, 9.624], [0.012, 4.107, 13.153], [10.387, 0.167, 5.638], [2.803, 8.039, 6.017], [2.924, 4.26, 7.008], [10.217, 0.591, 10.969], [10.269, 0.291, 7.248], [4.91, 2.474, 21.646], [8.351, 0.653, 22.153], [5.935, 4.206, 23.124], [2.712, 4.55, 16.036], [1.66, 5.952, 24.101], [4.875, 5.954, 21.687], [7.279, 4.16, 18.677], [1.307, 5.865, 20.41], [6.543, 6.115, 18.522], [3.5, 0.6, 18.196], [2.901, 0.841, 16.138], [8.342, 7.716, 22.115], [9.345, 0.704, 23.879], [7.494, 2.316, 20.471], [2.992, 0.839, 20.24], [5.933, 0.706, 23.132], [8.131, 2.454, 24.226], [2.99, 7.704, 24.063], [6.823, 5.958, 22.506], [6.525, 5.439, 16.516], [0.243, 4.367, 17.113], [1.66, 9.45, 24.105], [3.915, 7.702, 22.198], [6.823, 2.455, 22.507], [1.622, 2.532, 20.395], [8.129, 5.948, 24.222], [7.38, 5.956, 20.483], [2.913, 7.677, 20.353], [9.785, 5.918, 19.577], [9.887, 9.456, 19.548], [9.347, 4.204, 23.866], [1.804, 9.287, 14.596], [6.522, 2.251, 18.49], [2.986, 0.702, 24.052], [-0.092, 2.446, 23.163], [0.862, 6.361, 14.518], [6.823, 9.456, 22.51], [8.308, 4.192, 22.119], [2.383, 5.961, 22.247], [8.129, 9.45, 24.232], [-0.092, 5.951, 23.166], [-0.093, 9.45, 23.174], [5.932, 7.706, 23.133], [0.62, 4.199, 24.939], [3.906, 4.222, 22.193], [3.944, 0.709, 22.203], [6.412, 9.372, 18.52], [8.784, 4.266, 20.148], [4.535, 4.334, 16.652], [1.705, 2.168, 18.296], [9.345, 7.704, 23.875], [8.964, 7.722, 20.128], [2.988, 4.206, 24.051], [7.814, 7.684, 18.397], [5.432, 0.665, 19.072], [2.387, 9.515, 22.21], [6.911, 1.937, 16.513], [2.183, 9.48, 18.56], [3.548, 7.68, 18.4], [4.878, 9.457, 21.687], [0.62, 0.704, 24.948], [8.943, 0.648, 20.193], [4.635, 2.73, 17.797], [1.856, 6.156, 18.487], [2.873, 7.26, 16.455], [1.659, 2.451, 24.099], [0.619, 7.698, 24.946], [7.439, 9.505, 20.445], [1.341, 9.465, 20.363], [2.832, 4.203, 20.398], [0.391, 0.871, 20.77], [2.453, 2.409, 22.263], [5.465, 3.807, 14.907], [8.312, 0.409, 16.333], [0.231, 8.477, 15.194], [0.435, 7.684, 20.898], [3.279, 9.092, 10.83], [9.406, 8.504, 13.852], [0.172, 2.766, 17.61], [4.556, 5.757, 18.09], [4.944, 1.128, 14.399], [7.97, 0.831, 14.532], [6.233, 7.1, 14.594], [0.305, 4.046, 20.817], [9.876, 1.84, 16.495], [3.002, 6.49, 11.914], [7.081, 9.532, 16.543], [7.121, 5.152, 14.676], [5.445, 7.73, 19.25], [6.621, 5.125, 12.787], [6.977, 9.459, 13.306], [1.546, 5.989, 16.576], [0.115, 7.351, 16.685], [7.963, 3.509, 14.627], [5.716, 8.571, 14.13], [7.968, 0.632, 18.354], [3.334, 0.077, 14.533], [6.545, 2.142, 14.426], [9.912, 9.85, 16.137], [9.66, 2.604, 19.041]]}, "run_times": ["melt and quench of 2 cells with the learned potential PET-MAD, 64 runs (172 atoms): 2,149 to 5,078 s each on 4 vCPUs (AMD EPYC, Intel Xeon).", "r²SCAN relaxation, 128 runs (172 atoms): 144 to 738 s each on 16 vCPUs (AMD EPYC, Intel Xeon).", "HSE06 single point, 4 runs (172 atoms): 580 to 1,245 s each on 16 vCPUs (AMD EPYC, Intel Xeon)."]}